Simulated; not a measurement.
{"formula": "MoCl2", "space_group": "Cmce", "property": "refractive index and optical absorption", "method": {"name": "r²SCAN+U+rVV10 by independent particles, moved to HSE06's gap, without excitons, local fields, phonons or spin–orbit coupling", "program": "dft", "known_error": "In our tests on 54 crystals with direct gaps over 1.2 eV, it missed the refractive index measured below the gap by 3% on average, while Abbe numbers were about a quarter too high, and absorption near the edge was often only half the measured."}, "notes": ["Local fields would lower the index and the absorption most for light polarised perpendicular to its layers. In our tests on four layered semiconductors, that index less the one within the layers was 0.2 to 0.6 too high, so a large birefringence may be half the real one, and a small one many times too small or of the wrong sign.", "The onsets share the error of HSE06's gap. We have no test on such crystals, and in our tests on other compounds of early transition metals HSE06 was usually wider than the measured gap, mostly an edge of absorption, by 0.4 to 1.0 eV.", "Coordinates of k are in the reciprocal axes of the conventional cell.", "The remaining notes are on the crystal's structure and ground state.", "A U works against bonds between atoms of Mo or W, and favours moments in their place. There are such bonds in this crystal, whose energy above the hull may therefore be much too high, unless the competing phases have them too.", "In our tests on five chlorides and bromides, the gap in r²SCAN with a U was up to 1.5 eV too narrow."], "caution": "The crystal's structure or ground state is in some doubt; see the notes after the results.", "values": {"refractive_index_at_long_wavelengths": 2.39, "electronic_permittivity": 5.73, "refractive_index_at_589_nm": 2.56, "refractive_index_at_589_nm_by_polarisation": {"along a": 2.61, "along b": 2.53, "along c": 2.53}, "birefringence_at_long_wavelengths": 0.058, "birefringence_at_589_nm": 0.078, "abbe_number": 11, "onset_of_direct_absorption_at_1_per_μm_eV": 3.61, "onset_above_band_gap_eV": 0.03, "onset_of_direct_absorption_at_10_per_μm_eV": 3.67, "direct_absorption_at_589_nm_per_μm": 0, "efficiency_of_an_ideal_solar_cell_0.5_μm_thick_by_direct_absorption_percent": 0.9}, "structure": {"cell": {"a": 13.864, "b": 11.302, "c": 11.32}, "sites": [["Mo", "8d", 0.1329, 0, 0], ["Mo", "8f", 0, 0.0661, 0.1478], ["Mo", "8f", 0, 0.148, 0.9341], ["Cl", "8d", 0.3035, 0, 0], ["Cl", "8f", 0, 0.1463, 0.3534], ["Cl", "16g", 0.1264, 0.0795, 0.794], ["Cl", "16g", 0.1269, 0.2063, 0.0792]], "relaxed_in": "r²SCAN+U+rVV10 (U = 2.7 eV on Mo)", "starting_structure": "a measured one from the Crystallography Open Database"}, "ground_state": {"method": "r²SCAN+U+rVV10", "program": "dft", "energy_above_hull_meV_per_atom": 323, "magnetic_order": "none"}, "notes_on_the_results": {"notes": ["Every transition is moved up by 0.62 eV, which makes the least direct gap 3.61 eV, as in HSE06. The band gap in HSE06 is 3.58 eV, and without phonons nothing is absorbed between the two.", "The transition across r²SCAN+U+rVV10's least direct gap, at a point near k = (0, 0.33, 0.29), is weak: its Kane energy 2|p|²/m is 0.13 eV, as a mean over polarisations (0.00 along a, 0.19 along b and 0.20 along c). That is summed over the 2 transitions within about 0.03 eV of the lowest. The first transition at that point whose mean Kane energy is 1 eV or more lies 0.26 eV higher. But absorption is strong just above that gap, so the transition across the least direct gap doesn't describe the edge.", "The polarisations' onsets lie close together: their spread, from where one reaches 1 per μm to where all do, is 0.06 eV.", "Up to 11 eV, the mean ε₂, smoothed by 0.1 eV, has peaks of 16 at 4.2 eV, 5.7 at 7.7 eV and 3.6 at 9.0 eV.", "The remaining notes are on the crystal's structure and ground state.", "The lowest calculated mixture of competing phases rests on the fitted energy of Mo, with which that metal's compounds are usually off by 0.1 eV for each of its atoms, and seldom by over 0.3. Alloys and other metal-rich compounds of Mo are left out in r²SCAN+U+rVV10, and one of them might lower the mixture."]}, "run_times": {"this_property": ["HSE06 single point with band energies (36 atoms, 8 k-points, bands at 6 k-points): 50 s on 32 vCPUs (AMD EPYC).", "r²SCAN+U+rVV10 single point with independent-particle optics (36 atoms, 60 k-points, 30-point k-mesh for the optics, 389 bands, k·p interpolation between the k-points): 64 s on 16 vCPUs (AMD EPYC).", "r²SCAN+U+rVV10 single point with independent-particle optics (36 atoms, 60 k-points, 1 k-point for the optics, 131 empty bands): 41 s on 16 vCPUs (AMD EPYC).", "Together these used 55 vCPU-minutes."]}}